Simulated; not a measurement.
{"formula": "Ti3AuC", "space_group": "Pm-3m", "property": "electron–phonon coupling and superconductivity", "method": {"name": "An attempt at harmonic phonons and their coupling to the electrons by linear response in PBEsol, with spin–orbit coupling", "program": "dft", "known_error": "In our tests on 11 heavy superconductors it gave 0.4 to 3.4 times the measured transition temperatures, and typically 0.8 times."}, "notes": ["The second relaxation has no spin–orbit coupling.", "It's in PBEsol since we don't run r²SCAN's linear response with spin–orbit coupling."], "values": {"electron_phonon_coupling_lambda": null, "superconducting_temperature_K": null}, "structure": {"cell": {"a": 4.163}, "sites": [["Ti", "3c", 0, 0.5, 0.5], ["Au", "1a", 0, 0, 0], ["C", "1b", 0.5, 0.5, 0.5]], "relaxed_in": "r²SCAN", "starting_structure": "a calculated one from the Alexandria database"}, "ground_state": {"method": "r²SCAN", "program": "dft", "energy_above_hull_meV_per_atom": 0, "magnetic_order": "none"}, "notes_on_the_results": {"notes": ["No value is given. In PBEsol it has an imaginary harmonic phonon, of 4.9i meV at q = (0.5, 0.5, 0.5) in the reciprocal axes of the cell that is given. The crystal may distort, or be held by its atoms' own motion, or the functional may be wrong. A mode this small can also come from too few k-points. Over the three modes of that frequency, Ti has 100% of the atoms' mean square displacement. Of the mean square motion between Ti and its nearest neighbours (C), nearly all is across the bonds. There were 2 runs, in which the phonons' mesh, the k-points and the Fermi surface's mesh stood for supercells of the following widths. At 12, 37 and 99 Å, some phonons came out imaginary between the calculated wavevectors. At 14, 43 and 115 Å, a calculated phonon was imaginary, at 4.9i meV. For the linear response, the crystal was first relaxed again in PBEsol, where its volume is 2.0% smaller."]}, "run_times": {"this_property": ["PBEsol single point, 2 runs (5 atoms): 3 s (128 k-points) and 4 s (1,372 k-points) on 4 vCPUs (Intel Xeon).", "PBEsol relaxation (5 atoms, 500 k-points, 5 steps): 7 s on 4 vCPUs (Intel Xeon).", "PBEsol+SOC DFPT electron–phonon coupling with its ground state, Boltzmann resistivity and Eliashberg equations, completed despite an imaginary phonon (5 atoms, 9×9×9 k-mesh, 3×3×3 q-mesh, 24×24×24 fine k- and q-mesh): 7.5 min on 60 vCPUs (Intel Xeon).", "PBEsol+SOC DFPT electron–phonon coupling with its ground state, Boltzmann resistivity and Eliashberg equations, stopped early after an imaginary phonon (5 atoms, 864 k-points, 32-point q-mesh): 2.5 min on 60 vCPUs (Intel Xeon).", "Together these used 10 vCPU-hours."]}}